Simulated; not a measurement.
{"formula": "MgO", "space_group": "Fm-3m", "property": "the elastic constants, and the bulk, shear and Young's moduli, in HSE06+D3", "method": {"name": "small strains in HSE06, starting from the crystal as relaxed in HSE06+D3", "program": "dft", "run_in": "HSE06+D3", "as_run": ["The DFT code strained the relaxed crystal in HSE06+D3. Its stresses are corrected for a coarse k-mesh by runs of r²SCAN+rVV10."], "in_general": "The crystal is relaxed in HSE06, with D3 dispersion if its ground state is in HSE06+D3 or has layers, chains or molecules, and strained slightly along each independent direction, in its magnetic order. Each cell's atoms are relaxed on a coarse k-mesh, and r²SCAN's change of stress on a fine one corrects for that, except in magnetic, correlated or nearly gapless insulators. The moduli are Hill's means at 0 K. The DFT code relaxes the crystal and each strained cell's atoms, and gives the stresses. Our own scripts combine them and fit the constants."}, "notes": ["The DFT code strained the relaxed crystal in HSE06+D3. Its stresses are corrected for a coarse k-mesh by runs of r²SCAN+rVV10."], "values": {"bulk_modulus_in_HSE06+D3_in_GPa": 181, "shear_modulus_in_HSE06+D3_in_GPa": 147, "Young's_modulus_in_HSE06+D3_in_GPa": 348}, "structure": {"cell": {"a": 4.151}, "sites": [["Mg", "4a", 0, 0, 0], ["O", "4b", 0.5, 0.5, 0.5]], "relaxed_in": "HSE06+D3", "starting_structure": "a measured one from the Crystallography Open Database"}, "notes_on_the_results": {"notes": ["Elastic constants in GPa (atoms relaxed under strains of about 1%): C₁₁ = 352, C₁₂ = 94.9, C₄₄ = 162.", "A polycrystal, by Hill's mean: bulk modulus 181 GPa, shear modulus 147 GPa, Young's modulus 348 GPa, Poisson's ratio 0.18.", "Held at the hybrid's lattice and not its own, and with its atoms relaxed, r²SCAN+rVV10 gives a bulk modulus of 193 GPa and a shear modulus of 151 GPa."]}, "run_times": {"this_calculation": ["r²SCAN+rVV10 relaxation in a fixed cell for the elastic constants, 3 runs (2 atoms, 10×10×10 k-mesh, 1 step): 1 to 3 s each on 4 vCPUs (Intel Xeon), summing to 6 s.", "HSE06+D3 relaxation in a fixed cell for the elastic constants, 2 runs (2 atoms, 6×6×6 k-mesh, 1 step): 2 to 3 s each on 16 vCPUs (Intel Xeon).", "r²SCAN+rVV10 single point for the elastic constants, 4 runs (2 atoms): from 2 s (10×10×10 k-mesh) to 3 s (6×6×6 k-mesh) on 4 vCPUs (Intel Xeon), summing to 10 s.", "Together these used 2.4 vCPU-minutes."]}}